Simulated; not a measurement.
{"formula": "Ag5Zn2Al", "space_group": "Pbam", "property": "optical response and colour of a metal", "method": {"name": "r²SCAN", "program": "dft", "known_error": "In our tests on 21 metals, its reflectance near 633 nm missed the measured one by 4 percentage points in the median, but by 19 to 28 in copper, TiN and AuAl₂, and in an earlier test by 38 in VN."}, "notes": ["The spectrum is that of independent particles, without local fields or spin–orbit coupling. The free electrons' damping isn't calculated, but taken as 0.1 eV. The transitions between bands are smeared by 0.1 eV, and their lifetimes, which would smooth peaks and dips, are left out.", "A reflectance is a flat surface's at normal incidence, and the colour is that of its mirror reflection in daylight. They and ε are means over polarisations. The film is free-standing and has that mean ε, and the sunlight is AM1.5G. The sphere is far smaller than the wavelength, and a value for a range is a mean over photon energy.", "r²SCAN puts the filled d bands of Ag too high, so any transitions from them begin too low, in a true metal by some tenths of an eV.", "The lowest plasmon is taken as the first energy at which ε₁ rises through zero with an ε₂ under 2, or under 5 if that zero is sharp."], "structure": {"cell": {"a": 5.572, "b": 11.077, "c": 4.178}, "sites": [["Ag", "2a", 0, 0, 0], ["Ag", "4g", 0.0593, 0.2585, 0], ["Ag", "4h", 0.2085, 0.6169, 0.5], ["Zn", "4h", 0.2053, 0.8705, 0.5], ["Al", "2c", 0, 0.5, 0]], "relaxed_in": "r²SCAN", "starting_structure": "a calculated one from the Alexandria database"}, "values": {"unscreened_plasma_energy_of_free_electrons_eV": 7.83, "least_unscreened_plasma_energy_over_polarisations_eV": 7.4, "polarisation_of_plasmon_and_onset": "along c", "lowest_plasmon_eV": null, "interband_onset_eV": null, "reflectance_percent": {"450 nm": 71, "550 nm": 71, "633 nm": 72, "650 nm": 73}, "permittivity_at_633_nm": {"ε1": -14, "ε2": 14}, "interband_ε2": {"0.5 eV": 57, "0.75 eV": 32, "1 eV": 20, "1.25 eV": 10, "1.5 eV": 11, "2 eV": 13, "3 eV": 6.8, "5 eV": 3.2}, "plasmonic_quality_−ε1/ε2_at_633_nm": 1.0, "colour_CIELAB": {"L*": 88, "a*": 0, "b*": 1, "C*": 1}, "sunlight_absorbed_by_an_opaque_piece_percent": 20, "daylight_through_a_10_nm_film_percent": 27, "width_of_hyperbolic_range_eV": 0.0, "absorption_of_a_small_sphere_in_water_um2_per_um3": {"400 to 700 nm": 18, "700 to 1350 nm": 2.3}, "mean_interband_ε2_from_800_to_2500_nm": 23}, "ground_state": {"method": "r²SCAN", "program": "dft", "energy_above_hull_meV_per_atom": 28, "magnetic_order": "none"}, "notes_on_the_results": {"notes": ["The free electrons' plasma energy is 7.83 eV (7.4 along a, 7.8 along b and 8.3 along c). The plasmon is given for light polarised along c, where the crystal conducts best. That polarisation's ε₁ first rises through zero at 7.97 eV, but with an ε₂ of 2.5 that is too damped to count as a plasmon. With such a loss a zero counts only if its width is under a fifth of its energy, and this one's width is more than that energy. That polarisation has no plasmon up to 21 eV.", "Up to 8 eV, the mean ε₂ of the transitions between bands has a local peak of 13 at 2.0 eV. For light polarised along c, the ε₂ of the transitions between bands is already over 1 at 0.3 eV, the lowest energy that is looked at, so no onset is given.", "At 633 nm, depending on the polarisation, it reflects 74% along a, 72% along b and 71% along c, a contrast of 3 points.", "Between 0.5 and 5 eV, a small sphere of it in water absorbs with its most prominent peak at 4.59 eV, where its cross-section for each volume is 140 μm² per μm³ and ε is −2.8 + 3.1i. The sphere's plasmon needs ε₁ near −3.5 and a small ε₂."]}, "run_times": {"this_property": ["r²SCAN single point with independent-particle optics (16 atoms, 240 k-points, 120-point k-mesh for the optics, 204 bands, k·p interpolation between the k-points): 3.5 min on 4 vCPUs (Intel Xeon)."]}}